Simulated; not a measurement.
{"formula": "CsPbI3", "space_group": "Pnma", "property": "the gap in a hybrid that is tuned to an exact condition in this crystal", "method": {"name": "an optimally tuned hybrid, starting from the crystal as relaxed in r²SCAN+rVV10", "program": "Our DFT code; Quantum ESPRESSO 7.5 and the patched development version 8.0dev_s227 for the tuning; Wannier90 4.0.3", "run_in": "an optimally tuned hybrid with spin–orbit coupling", "in_general": "It is a PBE-based variant of Wing et al.'s hybrid (arXiv:2012.03278). Exact exchange has a share 1/ε∞ at long range. At short range it is tuned until removing an electron from a valence Wannier function costs its level's depth. Elements beyond Ni bring spin–orbit coupling. On 16 simple solids' measured cells, ours missed measured gaps by 0.13 eV on average, 0.4 at worst, allowing for omitted zero-point motion. Quantum ESPRESSO gives the energies, Wannier90 the function, pydefect the images' term and our DFT code the bands. Our own scripts find the share and the function's level and spread, and take spin–orbit coupling and off-mesh edges from a simpler hybrid.", "caveats": ["With r²SCAN's permittivity in place of a hybrid's, this version's gaps lay 0.1 eV under the published method's on average in 16 solids, and 0.3 eV under at most.", "Two forms have this group. This is the black perovskite, and the yellow form is calculated apart."]}, "notes": ["The crystal as relaxed in r²SCAN+rVV10 was calculated, with no atom moved, in a hybrid based on PBE whose share of exact exchange changes smoothly with the distance between electrons, from one value to another, and is half-way at 1.3 Å. That distance, set by a range parameter of 0.2 per bohr, is held fixed. Quantum ESPRESSO and Wannier90 tuned the share, and our DFT code gave the bands.", "The share at short range was tuned on a Wannier function of the topmost isolated valence bands (9 per formula unit), the one whose mean level was highest in a first trial. Its centre is at I, and its spread is 2.64 Å².", "None of the solids behind this hybrid's stated error has an element beyond Ba, so its error here may be larger."], "values": {"band_gap_by_the_optimally_tuned_hybrid_in_eV": 1.85, "excess_of_the_least_direct_gap_over_the_band_gap_by_the_optimally_tuned_hybrid_in_eV": 0, "tuned_share_of_exact_exchange_at_short_range_in_%": 46.1, "spread_of_the_Wannier_function_that_it's_tuned_on_in_Å²": 2.64}, "structure": {"cell": {"a": 9.057, "b": 12.462, "c": 8.275}, "sites": [["Cs", "4c", 0.09, 0.25, 0.4608], ["Pb", "4a", 0, 0, 0], ["I", "4c", 0.4975, 0.25, 0.5826], ["I", "8d", 0.1898, 0.5392, 0.6788]], "relaxed_in": "r²SCAN+rVV10", "starting_structure": "a measured one from the Crystallography Open Database"}, "notes_on_the_results": {"notes": ["At long range the share is 20.1%, the inverse of the electronic permittivity, which by perturbation theory in r²SCAN is 4.98, the mean of the principal values 4.75, 5.02 and 5.17.", "In exact theory, taking an electron out of the highest filled level costs just that level's depth. A solid's bands are too spread out to show whether a hybrid obeys this, so it is asked of the function. In a cell of 40 atoms, with 0.34 eV added for the hole's periodic images, taking the electron out cost 0.32 eV more than the depth at a share of 28%, and 0.02 eV more than the depth at a share of 45%. A straight line through those gives the tuned share, 46.1%. An error of a tenth in the images' term would move that by 1.9 points.", "Band gap in the tuned hybrid, with spin–orbit coupling: 1.85 eV, direct, at Γ. Without the coupling the band gap is 3.04 eV. The change that the coupling makes was found on a coarser k-mesh."]}, "run_times": {"this_calculation": ["Our DFT code, r²SCAN DFPT permittivity and Born charges with their ground state (20 atoms, 24 k-points, 90-point k-mesh for the density and further k-points of its own for the field's response): 8.4 min on 16 vCPUs (Intel Xeon).", "pydefect, image-charge correction: 1 s on 4 vCPUs (Intel Xeon).", "Our DFT code, PBE-based global hybrid single point with band energies, 2 runs (20 atoms): 99 s (8 k-points, bands at 1 k-point) and 3.8 min (4 k-points, bands at 3 k-points) on 32 vCPUs (AMD EPYC).", "Our DFT code, range-separated hybrid single point, 2 runs (20 atoms): 2.5 min (4 k-points) and 3.6 min (8 k-points) on 32 vCPUs (AMD EPYC).", "Our DFT code, r²SCAN+SOC single point with band energies (20 atoms, 8 k-points, with a search for the band edges over many further k-points): 30 s on 16 vCPUs (AMD EPYC).", "Our DFT code, PBE-based global hybrid+SOC single point (20 atoms, 4 k-points): 24 min on 32 vCPUs (Intel Xeon)."]}}